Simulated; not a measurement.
{"formula": "Cu2ZnGeS4", "space_group": "I-4", "property": "point defect", "of": {"defect": "S vacancy"}, "method": {"name": "DD-RSH-CAM supercell at one k-point, with the atoms held where r²SCAN left them after a search in PBEsol, and corrected for its size", "program": "VASP 6.6.1, with our DFT code for the band gap and the permittivities, and pydefect 0.10.1 for the correction", "known_error": "Seven anion vacancies' levels were 0.2 eV from measured ones on average."}, "notes": ["Charges from +2 to 0 were calculated, in a supercell of 48 atoms whose images lie 9.9 Å apart. There, at one mean-value k-point, away from Γ, VASP relaxed seven defect structures with PBEsol, and then, with r²SCAN, the best at each charge that the defect held. A relaxation stops, often at its first step in the second functional, once it is predicted to gain under 4 meV more in the first or 8 meV in the second, and that gain is counted. One that runs out of steps may have up to 50 meV left. The size correction (after Kumagai and Oba) uses a static permittivity of 10.3 to 10.7 by axis.", "The remaining notes are on the crystal's structure and ground state.", "r²SCAN puts Cu's and Ag's filled d levels too high, so such a compound's gap is typically 0.6 to 1.1 eV too narrow, and can close."], "caution": "Some of these results are doubtful; see the notes after them.", "structure": {"cell": {"a": 5.308, "c": 10.526}, "sites": [["Cu", "2a", 0, 0, 0], ["Cu", "2c", 0, 0.5, 0.25], ["Zn", "2b", 0, 0, 0.5], ["Ge", "2d", 0, 0.5, 0.75], ["S", "8g", 0.2423, 0.2501, 0.8729]], "relaxed_in": "r²SCAN", "starting_structure": "a calculated one from the Materials Cloud three-dimensional crystals database, as copied in the data set Massive Atomic Diversity"}, "values": {"stable_charges": null, "transition_levels": null}, "ground_state": {"method": "r²SCAN", "program": "our DFT code", "energy_above_hull_meV_per_atom": 0, "magnetic_order": "none"}, "notes_on_the_results": {"notes": ["VASP then ran DD-RSH-CAM on two of the defect's structures and on the perfect cell, with the atoms held. Those are the states that were stable in r²SCAN or might become so, and the hybrid hasn't tested any other charge. The valence-band top is the perfect cell's highest level, moved by r²SCAN's step from its k-point to the true top, and the gap of 2.4 eV is DD-RSH-CAM's by our DFT code. DD-RSH-CAM's share of exact exchange falls from 100% at short range to 12% at long range, which is the inverse of the crystal's electronic permittivity, and is half way between at 0.4 Å. In our tests DD-RSH-CAM gives Cu₂O its measured gap, but makes those of CuCl, CuBr and CuI 0.5 to 0.8 eV too wide.", "Its levels in DD-RSH-CAM aren't settled, since at a charge of +2 a carrier has a wide orbital, which in so small a cell gains up to 0.2 eV too much by exchange with itself.", "Counting from the valence-band top, the study from r²SCAN's energies, in HSE06's gap of 1.9 eV, has no level in the gap.", "These further numbers aren't settled. By DD-RSH-CAM's own states, at +2 and 0, (+2/0) lies 0.04 eV above the valence-band top. The energy of so spread a hole depends on the cell. At its one k-point, the perfect crystal's highest filled level lies 0.18 eV below the valence-band top, and the hole gains up to 0.23 eV by exchange with itself."]}, "run_times": {"this_property": ["Our DFT code, r²SCAN DFPT permittivity and Born charges with their ground state (8 atoms, 144 k-points, 9×9×9 k-mesh for the density and further k-points of its own for the field's response): 36 s on 16 vCPUs (AMD EPYC).", "Our DFT code, RPA@r²SCAN dielectric matrix at one q-point with its ground state (8 atoms, 4 k-points, 1,331 empty bands, 150 eV screening cutoff): 18 s on 16 vCPUs (AMD EPYC).", "Our DFT code, DD-RSH-CAM single point (8 atoms, 5×5×5 k-mesh): 50 s on 16 vCPUs (AMD EPYC).", "Our DFT code, DD-RSH-CAM's screened stand-in single point with band energies (8 atoms, 5×5×5 k-mesh, bands at 1 k-point): 72 s on 16 vCPUs (AMD EPYC).", "Our DFT code, r²SCAN single point (8 atoms, 75 k-points): 6 s on 4 vCPUs (AMD EPYC).", "Our DFT code, HSE06 single point with band energies (8 atoms, 5×5×5 k-mesh, bands at 1 k-point): 59 s on 16 vCPUs (AMD EPYC).", "Our DFT code, r²SCAN single point with band energies (8 atoms, 128 k-points, bands at 4 k-points): 8 s on 4 vCPUs (AMD EPYC).", "Our DFT code, r²SCAN DFPT Γ-point phonons, permittivity and Born charges with their ground state (8 atoms, 144 k-points, 9×9×9 k-mesh for the density and further k-points of its own for the field's response): 57 s on 16 vCPUs (AMD EPYC).", "pydefect, finite-size charge corrections, 7 runs: 2 to 3 s each on 4 vCPUs (AMD EPYC), summing to 20 s.", "Its runs, timed or not, include those on the perfect crystal, and the semilocal search for the defect's structures."]}}